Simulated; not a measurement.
{"film": "amorphous ZrSiO₄", "guest": "Ni", "method": "Plane-wave PAW DFT in our DFT code, at Γ, in fixed periodic cells with one added atom of the guest. Many starts were proposed by a learned potential, and r²SCAN found every structure here, with a cutoff of 330 eV, coarse grids and a held total spin. Energies are single points at those structures, with a free spin and the program's search for lower electronic states, in r²SCAN, r²SCAN+rVV10 and PBEsol at 570 eV, and in HSE06 and DD-PBE0 at 510 eV. (The cutoffs are smooth, and the program's warnings quote their upper ends, 10% higher.) Another method may prefer another site, spin or path than r²SCAN's. DD-PBE0 is PBE0 with 1/ε∞ of exact exchange, here 0.3. A full shell with a wide gap was tested for a magnetic state only in r²SCAN. There is no spin–orbit coupling, and no thermal or zero-point term. A cell's highest filled and lowest empty Kohn–Sham levels are given where they lie at the guest, shifted for its images, which can put them outside the gap.", "cells": "The film is modelled by 6 periodic cells, with no surface, which were chosen from 8 for a low energy, a wide gap and few dangling bonds. First the learned potential PET-MAD-S 1.6 quenched them from the melt at a median rate of about 70 K/ps, with springs to keep hot anions from pairing. r²SCAN, in an earlier build of our DFT code, then aged each by keeping whichever of over 100 local disturbances lowered it, and r²SCAN+rVV10 relaxed it to zero stress. This record uses 2 of them.", "check_against_measurements": "We found no measured energy of solution or charge level to check these against. Ten ions' bonds in silica, two silicate glasses and As₂Se₃ were a mean of 3.7% from those in X-ray absorption, and mostly too long, which missed our mark of 3%. The measured ions have compensating charges nearby, which these lack, and six are in a glass of another composition.", "known_errors": "Cells scatter by a median 0.14 eV, and in 10 trials another seed's first search moved the stablest energy by a mean of 0.15 eV (each about 6% of a typical one), and at worst by 0.65 eV. In cells four times as large, 9 energies at charge +1 moved by a mean of 0.02 eV (about 1%), 16 at +2 by 0.10 eV (2%), and 10 at higher charges by 0.25 eV (5%), and at worst by 0.53 eV. About a tenth of charged sites have a potential that is centred away from the guest, and can be further off. VASP's r²SCAN, at the same structures, differed from 21 energies of solution by a mean of 0.04 eV (1.5%). A search twice as hard found a site over 0.1 eV lower for 16 of 81 charges, and ended that much higher for 3. Real films have rarer and deeper sites, and other defects, than a few small cells do, and their density may differ.", "film_alone": {"atoms_in_a_cell": {"O": 72, "Si": 18, "Zr": 18}, "density_g_per_cm3": 3.84, "r²SCAN_permittivity_at_Γ_as_a_median_of_three_cells": {"static": 10.43, "optical": 3.29}, "gap_at_Γ_eV": {"r²SCAN": 4.34, "r²SCAN+rVV10": 4.32, "PBEsol": 3.81, "HSE06": 5.51, "DD-PBE0": 6.78}}, "definitions": "An energy of solution is that of moving one atom from its own crystal (ferromagnetic fcc Ni, relaxed in each semilocal method on a dense mesh), or from the vacuum, to the lowest site found in a cell. Any electrons go to or from the middle of that method's gap. A real contact sets another Fermi level, and each eV higher adds the charge × 1 eV, so a negative energy needn't mean that the metal dissolves. A charge is the whole cell's, and needn't be the guest's oxidation state. Its images are corrected by Kumagai and Oba's scheme. Charges from −1 to +3 were tried. A learned potential relaxed over 100 starts in a cell, in its voids and its bonds, and at each charge r²SCAN relaxed the lowest few and some others. In cell 1 r²SCAN also started from low sites found there for Ta and W. In cell 2 r²SCAN also started from low sites found there for Au, Zn and Mn. The guest replaces no atom, so a slow reaction with the film could end lower. A charge has values only if r²SCAN leaves no loose electron, hole or spin in the film in at least half of the cells, though the film's own bonds may take up or give a pair of electrons. A level under 0 or over the gap lies in a band. Two of the film's atoms count as bonded up to 0.33 Å over their covalent radii's sum, unless both are Si, Ge, B or P and they share two or more N, O or C neighbours. A bond is listed as broken or made only if their distance also changes by over 0.5 Å, and a metal's contacts with metals, Si or Ge aren't listed.", "stablest_charge_at_mid-gap": {"r²SCAN": "+2", "r²SCAN+rVV10": "+2", "PBEsol": "+1", "HSE06": "+2", "DD-PBE0": "+2"}, "its_mean_energy_of_solution_eV": {"from_its_crystal": {"r²SCAN": 0.28, "r²SCAN+rVV10": 0.22, "PBEsol": 1.15}, "from_the_free_atom": {"r²SCAN": -4.31, "r²SCAN+rVV10": -4.63, "PBEsol": -4.31, "HSE06": -4.21, "DD-PBE0": -4.42}}, "references'_moments_μB": {"the_free_atom": 2.0, "an_atom_of_its_crystal": {"r²SCAN": 0.7, "r²SCAN+rVV10": 0.7, "PBEsol": 0.6}}, "mean_charge_levels_over_the_valence_edge_eV": {"r²SCAN": {"+3/+2": -0.04, "+2/+1": 2.54, "+1/0": 3.14}, "r²SCAN+rVV10": {"+3/+2": -0.04, "+2/+1": 2.54, "+1/0": 3.13}, "PBEsol": {"+3/+2": -0.05, "+2/+1": 1.73, "+1/0": 2.37}, "HSE06": {"+3/+2": 0.42, "+2/+1": 3.42, "+1/0": 4.42}, "DD-PBE0": {"+3/+2": 0.99, "+2/+1": 4.25, "+1/0": 5.29}}, "methods_agree_on": {"the_stablest_charge": false, "the_sign_from_its_crystal": true, "the_sign_from_the_free_atom": true}, "by_charge": {"0": {"mean_from_its_crystal_eV": {"r²SCAN": 1.63, "r²SCAN+rVV10": 1.57, "PBEsol": 1.61}, "mean_from_the_free_atom_eV": {"r²SCAN": -2.96, "r²SCAN+rVV10": -3.28, "PBEsol": -3.85, "HSE06": -1.88, "DD-PBE0": -1.65}, "r²SCAN_lowest_sites": {"cell 1": {"film's_bonds_changed": "none", "neighbours_Å": "O 1.81, O 1.82", "guest's_Bader_charge_e": 0.3, "cell's_moment_μB": 0, "highest_filled_level": {"over_the_film's_valence_edge_eV": 2.93, "share_on_the_guest": 0.83}}, "cell 2": {"from_its_crystal_eV": 1.69, "film's_bonds_changed": {"broken": {"Zr–O": 1}}, "neighbours_Å": "O 1.83, O 1.86, O 2.23, Zr 2.55", "guest's_Bader_charge_e": 0.28, "cell's_moment_μB": 0, "highest_filled_level": {"over_the_film's_valence_edge_eV": 2.17, "share_on_the_guest": 0.8}}}}, "+1": {"mean_from_its_crystal_eV": {"r²SCAN": 0.66, "r²SCAN+rVV10": 0.6, "PBEsol": 1.15}, "mean_from_the_free_atom_eV": {"r²SCAN": -3.93, "r²SCAN+rVV10": -4.25, "PBEsol": -4.31, "HSE06": -3.54, "DD-PBE0": -3.55}, "r²SCAN_lowest_sites": {"cell 1": {"charge_correction_in_that_eV": 0.14, "film's_bonds_changed": {"broken": {"Zr–O": 2}, "made": {"Zr–O": 1}}, "neighbours_Å": "O 1.98, O 1.99, O 2.02, O 2.23", "guest's_Bader_charge_e": 0.81, "cell's_moment_μB": 1.0, "guest's_Hirshfeld_moment_μB": 0.98, "highest_filled_level": {"over_the_film's_valence_edge_eV": 2.39, "share_on_the_guest": 0.87}}, "cell 2": {"from_its_crystal_eV": 0.76, "charge_correction_in_that_eV": 0.16, "film's_bonds_changed": "none", "neighbours_Å": "O 1.85, O 1.97, O 1.99", "guest's_Bader_charge_e": 0.8, "cell's_moment_μB": 1.0, "guest's_Hirshfeld_moment_μB": 0.94, "highest_filled_level": {"over_the_film's_valence_edge_eV": 2.68, "share_on_the_guest": 0.88}}}}, "+2": {"mean_from_its_crystal_eV": {"r²SCAN": 0.28, "r²SCAN+rVV10": 0.22, "PBEsol": 1.33}, "mean_from_the_free_atom_eV": {"r²SCAN": -4.31, "r²SCAN+rVV10": -4.63, "PBEsol": -4.13, "HSE06": -4.21, "DD-PBE0": -4.42}, "r²SCAN_lowest_sites": {"cell 1": {"charge_correction_in_that_eV": 0.53, "film's_bonds_changed": {"broken": {"Zr–O": 1}, "made": {"Zr–O": 3}}, "guest's_Bader_charge_e": 1.31, "cell's_moment_μB": 2.0, "guest's_Hirshfeld_moment_μB": 1.68, "highest_filled_level": {"over_the_film's_valence_edge_eV": 0.06, "share_on_the_guest": 0.63}, "lowest_empty_level": {"over_the_film's_valence_edge_eV": 2.69, "share_on_the_guest": 0.83}}, "cell 2": {"from_its_crystal_eV": 0.58, "charge_correction_in_that_eV": 0.62, "film's_bonds_changed": "none", "neighbours_Å": "O 1.83, O 1.95, O 1.96, O 2.10", "guest's_Bader_charge_e": 1.32, "cell's_moment_μB": 2.0, "guest's_Hirshfeld_moment_μB": 1.71, "highest_filled_level": {"over_the_film's_valence_edge_eV": -0.38, "share_on_the_guest": 0.56}, "lowest_empty_level": {"over_the_film's_valence_edge_eV": 1.89, "share_on_the_guest": 0.86}}}}}, "charges_with_no_value": {"−1": "In r²SCAN an electron lies in the film, away from the guest, in most or all of the cells."}, "doubts": ["Some of these results are doubtful; see the notes after them."], "notes_on_the_results": {"doubts": ["At charge +3 in cell 2, in r²SCAN, r²SCAN+rVV10, PBEsol and HSE06, a hole lies in the film, or in a new bond between its anions.", "At charge +3 in cell 2, in DD-PBE0, much of the spin lies in the film, away from the guest.", "At charge +3 in cell 2, the state in r²SCAN, r²SCAN+rVV10, PBEsol, HSE06 and DD-PBE0 has a moment of about 1 μB, but the structure was found with 3.", "At charge +3, the cells' sites rank quite differently in PBEsol, HSE06 and DD-PBE0 than in r²SCAN, so the mean there is probably too high, and its levels unsure."]}, "run_times": ["the guest's starting places, by geometry alone, 2 runs: 10 to 18 s each on 4 vCPUs (Intel Xeon).", "relaxations with a learned potential, and not DFT, 20 runs (109 atoms): 7 to 20 s each on one shared H100.", "relaxations at each charge, in r²SCAN at the searches' cutoff, in our DFT code, 2 runs (109 atoms): 192 to 242 s each on one H100.", "relaxations at each charge, in r²SCAN at the searches' cutoff, in our DFT code, 9 runs (109 atoms): 420 to 1,270 s each on 4 vCPUs (AMD EPYC, AMD EPYC 9755, Intel Xeon).", "single points in r²SCAN, then r²SCAN+rVV10, then PBEsol, with the search for lower states, in our DFT code, 10 runs (108 to 109 atoms): 109 to 482 s each on 8 vCPUs (AMD EPYC, AMD EPYC 9755).", "single points in HSE06, then DD-PBE0, with the search for lower states, in our DFT code, 2 runs (108 atoms): 16 to 18 s each on one H200.", "relaxations of the film with the guest taken out, in r²SCAN at the searches' cutoff, in our DFT code, 2 runs (108 atoms): 185 to 276 s each on 4 vCPUs (AMD EPYC 9755, Intel Xeon).", "single points in HSE06, then DD-PBE0, with the search for lower states, in our DFT code, 8 runs (109 atoms): 28 to 69 s each on one H100.", "the free atom in r²SCAN, in our DFT code (1 atoms): 366 s on 8 vCPUs (AMD EPYC).", "the free atom in r²SCAN+rVV10, in our DFT code (1 atoms): 402 s on 8 vCPUs (AMD EPYC).", "the free atom in PBEsol, in our DFT code (1 atoms): 344 s on 8 vCPUs (AMD EPYC).", "the free atom in HSE06, in our DFT code (1 atoms): 171 s on 8 vCPUs (AMD EPYC).", "the free atom in DD-PBE0, in our DFT code (1 atoms): 151 s on 8 vCPUs (AMD EPYC).", "the guest's own crystal, relaxed in r²SCAN, in our DFT code (1 atoms): 9 s on 8 vCPUs (AMD EPYC).", "the guest's own crystal, relaxed in r²SCAN+rVV10, in our DFT code (1 atoms): 8 s on 8 vCPUs (AMD EPYC).", "the guest's own crystal, relaxed in PBEsol, in our DFT code (1 atoms): 8 s on 8 vCPUs (AMD EPYC)."]}